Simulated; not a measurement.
{"formula": "SrMg3Ag2", "space_group": "P6/mmm", "property": "plasma frequency and Fermi velocity", "method": {"name": "r²SCAN", "program": "The DFT code and BoltzTraP2 26.3.1", "known_error": "In our tests on 28 metals, its plasma frequencies missed the measured ones by 13% in the median and were mostly too high, most of all in the magnets Fe and FeSn, at 1.7 and 2.6 times the measured."}, "notes": ["BoltzTraP2 interpolated the bands from 1885 irreducible k-points. The sums over the Fermi surface are at 300 K, without spin–orbit coupling. The plasma frequency is Drude's, unscreened. All electrons are taken to have one mean free path λ, which isn't calculated. Correlations that make electrons heavier are left out."], "values": {"plasma_frequency_eV": 4.91, "rms_fermi_velocity_1e5_m_per_s": 7.22, "resistivity_times_mean_free_path_1e-16_ohm_m2": 15.8, "lowest_plasma_frequency_eV": 4.12, "highest_plasma_frequency_eV": 6.21, "resistivity_times_mean_free_path_along_best_axis_1e-16_ohm_m2": 10.5, "resistivity_times_mean_free_path_along_worst_axis_1e-16_ohm_m2": 21.0}, "structure": {"cell": {"a": 10.433, "c": 4.612}, "sites": [["Sr", "1a", 0, 0, 0], ["Sr", "2d", "1/3", "2/3", 0.5], ["Mg", "3f", 0.5, 0, 0], ["Mg", "6k", 0.2999, 0, 0.5], ["Ag", "6l", 0.185, 0.37, 0]], "relaxed_in": "r²SCAN", "starting_structure": "a calculated one from the Alexandria database"}, "ground_state": {"method": "r²SCAN", "program": "dft", "energy_above_hull_meV_per_atom": 0, "magnetic_order": "none"}, "notes_on_the_results": {"notes": ["The plasma frequency is 4.12 eV in the ab plane and 6.21 along c, with a root mean square of 4.91. On their own k-mesh, these sums have 0.43 states per eV and atom at the Fermi level.", "The resistivity times λ is 21.0 × 10⁻¹⁶ Ω m² in the ab plane and 10.5 along c, with a harmonic mean of 15.8."]}, "run_times": {"this_property": ["r²SCAN single point with band energies, 13 runs (18 atoms, 144 k-points): from 12 s (bands at 30 k-points) to 56 s (bands at 320 k-points) on 16 vCPUs (AMD EPYC), summing to 8.1 min.", "BoltzTraP2, band interpolation and Boltzmann transport, 6 runs (18 atoms): from 6 s (10 bands, 30 irreducible k-points) to 40 s (12 bands, 1,885 irreducible k-points) on 4 vCPUs (Intel Xeon), summing to 85 s.", "Together these used 2.3 vCPU-hours."]}}